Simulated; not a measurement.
{"formula": "C5H12MnN2O9", "space_group": "P-1", "property": "relaxed structure and formation energy", "method": {"name": "r²SCAN+U+rVV10 (U = 1.7 eV on Mn)", "program": "dft", "known_error": "On molecular and organic crystals with hydrogen in our tests, none with a Hubbard U, it put 14 formation energies 0.1 eV per atom below their measured enthalpies, and made volumes 5% too small, on average. Its competing phases and elements may have used one too. Put on one zero, their energies agreed within 0.13 meV per atom in nine of ten, but about one magnetic run in fifty ended in another state."}, "notes": ["The hull is built from a list of measured and predicted phases of these elements, in the same method. Most of those were relaxed by a learned potential and then loosely by DFT, which in a few left the potential's cell as it was.", "The energies of the metals with a U, and of O₂, F₂ and Cl₂, each have a shift that is fitted to measured formation enthalpies.", "The formation energy leaves out zero-point energy, which matters with so much hydrogen, and in our tests those of compounds rich in N–H bonds lay 0.06 to 0.19 eV per atom below their measured enthalpies.", "An organic compound can lie far above the hull and still keep, since its bonds change only over high barriers.", "The groups are judged by their atoms' distances, and leave out bonds to metals.", "A label such as N1 counts that element's sites, in the structure's order.", "The formation energy is relative to N₂ molecules, H₂ molecules, Mn's fitted energy, graphite and O₂'s fitted energy.", "Our list of phases has no other structure of this formula, so none was compared.", "In our tests on oxides of divalent Mn or Ni, the gap in r²SCAN with a U was mostly too narrow, by up to 1.8 eV.", "r²SCAN+U+rVV10 can choose the wrong magnetic order, or give one to a crystal that really has none."], "caution": "Some of these results are doubtful; see the notes after them.", "values": {"formation_energy_eV_per_atom": -0.911, "energy_above_hull_meV_per_atom": 111, "band_gap_eV": 2.55, "gap_is_direct": false, "least_direct_gap_eV": 2.58, "density_g_per_cm3": 1.87, "volume_Å3_per_atom": 9.17, "magnetic_order": "ferrimagnetic", "kind_of_order_is_decided_in_this_method": false, "net_moment_μB_per_formula_unit": 0.0, "covalent_groups_of_non_metals_per_formula_unit": {"C5H2N2O4": 1, "H2O": 5}, "dimensions_of_bonding": 1, "is_polar": false, "nearest_neighbours_Å": {"H–O": 0.97, "N–H": 1.04, "H–C": 1.08, "C–O": 1.25, "N–N": 1.32, "N–C": 1.35, "Mn–O": 2.18}, "neighbours": {"N1": "1 H at 1.04 Å, 1 N at 1.32 Å and 1 C at 1.35 Å (N–N–C 111°)", "N2": "1 N at 1.32 Å, 1 C at 1.35 Å (N–N–C 107°) and 1 Mn at 2.19 Å", "H1, H9, H11 and H12": "1 O at 0.98 to 0.99 Å, facing 1 O at 1.68 to 1.75 Å (O–H···O 173 to 179°)", "H2, H4, H6, H7, H8 and H10": "1 O at 0.97 to 0.98 Å, facing 1 O at 1.76 to 1.95 Å (O–H···O 152 to 172°)", "H3": "1 C at 1.08 Å", "H5": "1 N at 1.04 Å, facing 1 O at 1.75 Å (N–H···O 158°)", "Mn1": "6 O (4 at 2.18 and 2 at 2.19 Å) [MnO₆ octahedron]", "Mn2": "4 O (2 at 2.18 and 2 at 2.21 Å) and 2 N at 2.19 Å [MnO₄N₂ octahedron, angles 74 to 106°]", "C1 and C2": "1 N at 1.35 Å and 2 C at 1.39 to 1.49 Å", "C3 and C4": "2 O at 1.25 to 1.27 Å (125° apart) and 1 C at 1.47 to 1.49 Å", "C5": "1 H at 1.08 Å and 2 C at 1.39 and 1.40 Å (C–C–C 104°)", "O1 and O4": "1 C at 1.26 to 1.27 Å and 1 Mn at 2.18 to 2.21 Å (C–O–Mn 117 to 129°)", "O2, O7 and O9": "2 H at 0.98 to 0.99 Å (105 to 110° apart) and 1 Mn at 2.18 to 2.19 Å", "O3 and O5": "1 C at 1.25 to 1.26 Å", "O6 and O8": "2 H at 0.97 to 0.98 Å (105° apart)"}, "lowest_mixture_of_other_formulas": [{"formula": "(NH4)4(CO3)(HCO3)2·H2O", "space_group": "Fmm2", "share_of_atoms": 0.638, "formation_energy_eV_per_atom": -0.93, "structure_is_from": "the Materials Project"}, {"formula": "MnCO3", "space_group": "R-3c", "share_of_atoms": 0.172, "formation_energy_eV_per_atom": -1.842, "structure_is_from": "the Materials Project"}, {"formula": "H2O", "space_group": "R-3", "share_of_atoms": 0.103, "formation_energy_eV_per_atom": -1.085, "structure_is_from": "the Materials Project"}, {"formula": "C", "share_of_atoms": 0.086}], "energy_above_that_mixture_meV_per_atom": 111}, "measured": ["Measured at an unlisted temperature: a = 7.281 Å, b = 7.358 Å, c = 12.011 Å, α = 103.89°, β = 92.26° and γ = 112.48° (King et al., Dalton transactions, 2004; COD 7013822). The relaxed volume is 6.9% smaller. In the measured cell, the relaxed fractional coordinates put every atom but H within 0.15 Å of its measured place, and every H within 0.32 Å. A measured place of H is often rough, above all where it was found with X-rays, which hardly see H and put it too near the atom that it is bonded to.", "Measured: volume 9.84 Å³/atom (293 K, diffraction)."], "structure": {"cell": {"a": 7.214, "b": 7.044, "c": 11.92, "alpha": 104.99, "beta": 92.92, "gamma": 112.78}, "sites": [["N", "2i", 0.2004, 0.2746, 0.6711], ["N", "2i", 0.2369, 0.3182, 0.5712], ["H", "2i", 0.0762, 0.7269, 0.8138], ["H", "2i", 0.1478, 0.6848, 0.9294], ["H", "2i", 0.2621, 0.8564, 0.4535], ["H", "2i", 0.2437, 0.4262, 0.9364], ["H", "2i", 0.3229, 0.2937, 0.729], ["H", "2i", 0.3453, 0.5861, 0.0615], ["H", "2i", 0.3502, 0.0991, 0.1281], ["H", "2i", 0.3297, 0.5198, 0.2403], ["H", "2i", 0.3258, 0.7714, 0.6172], ["H", "2i", 0.3752, 0.7514, 0.2344], ["H", "2i", 0.4523, 0.2645, 0.0556], ["H", "2i", 0.4363, 0.1096, 0.3475], ["Mn", "1a", 0, 0, 0], ["Mn", "1h", 0.5, 0.5, 0.5], ["C", "2i", -0.0013, 0.1999, 0.6765], ["C", "2i", 0.0557, 0.2719, 0.5091], ["C", "2i", 0.0569, 0.3081, 0.3914], ["C", "2i", 0.0795, 0.8651, 0.2215], ["C", "2i", 0.1006, 0.8046, 0.4276], ["O", "2i", 0.0496, 0.1517, 0.8602], ["O", "2i", 0.0475, 0.7231, 0.8934], ["O", "2i", 0.1096, 0.7423, 0.6717], ["O", "2i", 0.231, 0.3879, 0.3624], ["O", "2i", 0.2697, 0.9343, 0.223], ["O", "2i", 0.3181, 0.5796, 0.9785], ["O", "2i", 0.3232, 0.1726, 0.0744], ["O", "2i", 0.4229, 0.6364, 0.2137], ["O", "2i", 0.4544, 0.7882, 0.5865]], "relaxed_in": "r²SCAN+U+rVV10 (U = 1.7 eV on Mn)", "before_relaxation": {"source": "a measured one from the Crystallography Open Database", "space_group": "P-1", "cell": {"a": 7.281, "b": 7.358, "c": 12.011, "alpha": 103.89, "beta": 92.26, "gamma": 112.48}, "sites": [["N", "2i", 0.1997, 0.2693, 0.6719], ["N", "2i", 0.2404, 0.3197, 0.5736], ["H", "2i", 0.075, 0.742, 0.826], ["H", "2i", 0.129, 0.709, 0.921], ["H", "2i", 0.226, 0.851, 0.4502], ["H", "2i", 0.246, 0.442, 0.942], ["H", "2i", 0.297, 0.28, 0.721], ["H", "2i", 0.327, 0.587, 0.044], ["H", "2i", 0.34, 0.122, 0.12], ["H", "2i", 0.344, 0.56, 0.247], ["H", "2i", 0.351, 0.765, 0.614], ["H", "2i", 0.388, 0.74, 0.238], ["H", "2i", 0.409, 0.24, 0.058], ["H", "2i", 0.464, 0.153, 0.364], ["Mn", "1a", 0, 0, 0], ["Mn", "1h", 0.5, 0.5, 0.5], ["C", "2i", 0.0009, 0.192, 0.6759], ["C", "2i", 0.0629, 0.2736, 0.5128], ["C", "2i", 0.0658, 0.3169, 0.3969], ["C", "2i", 0.0809, 0.8756, 0.2227], ["C", "2i", 0.0931, 0.8081, 0.4261], ["O", "2i", 0.0451, 0.1462, 0.86], ["O", "2i", 0.0548, 0.7451, 0.8942], ["O", "2i", 0.0968, 0.7344, 0.665], ["O", "2i", 0.2376, 0.4036, 0.3702], ["O", "2i", 0.2677, 0.9482, 0.2266], ["O", "2i", 0.3076, 0.5751, 0.9754], ["O", "2i", 0.3197, 0.1653, 0.069], ["O", "2i", 0.4178, 0.6439, 0.2163], ["O", "2i", 0.4533, 0.7737, 0.5878]]}}, "notes_on_the_results": {"notes": ["DFT reaches this structure both by itself and after a learned potential has taken the relaxation's first steps. No distortion of lower symmetry was looked for, except any that an order of spins or orbitals brings, so the crystal may be unstable against one.", "The lowest orders that were compared lie within 1 meV per magnetic atom of each other, so in this method the crystal would order only below about 10 K, if at all, unless other pairs of spins couple more strongly.", "Its volume ends 7% smaller than in the measured structure from which it began. The calculation leaves out thermal and zero-point expansion.", "The strongest bonds, judged by their lengths, form chains and separate H₂O groups, and the shortest contact between those is H–O at 1.68 Å. That joins two of one kind of part, and not parts of different kinds. Between atoms other than H it is O–O at 2.67 Å.", "The magnetic order is undecided, since the lowest states are too close to rank with confidence. Its opposed Mn moments are equal, as in an antiferromagnet, and it counts as ferrimagnetic only because no symmetry relates their sites.", "Occupations of the d shells' natural orbitals, out of 1 for each spin, with U = 1.7 eV on Mn: Mn1, majority 1.00 × 3, 0.99 × 2 and minority 0.08 × 2, 0.02, 0.01 × 2; Mn2, majority 1.00 × 2, 0.99 × 3 and minority 0.10, 0.09, 0.02 × 2, 0.01.", "The band gap runs from the top of the valence bands at the zone-boundary point k = (0.5, −0.5, 0.5) in the spin of the negative moments to the bottom of the conduction bands at the zone-boundary point k = (0, 0.5, 0) in the other. The least direct gap within one spin lies at the zone-boundary point k = (0, 0.5, 0). Here k is in the reciprocal axes of the conventional cell."]}, "run_times": {"relaxation_and_ground_state": ["The learned potential PET-OMat, first guess at the structure, which DFT may not use (58 atoms): 18 s on 4 vCPUs (Intel Xeon).", "r²SCAN+U+rVV10 single point, 21 runs (spin-polarised): from 11 s (58 atoms, 24 k-points, light settings) to 36 s (116 atoms, 12 k-points, light settings) on 16 vCPUs (AMD EPYC), summing to 7.0 min.", "r²SCAN+U+rVV10 relaxation, 7 runs (spin-polarised): from 36 s (58 atoms, 24 k-points, 2 steps) to 96 s (116 atoms, 48 k-points, 2 steps) on 16 vCPUs (AMD EPYC), summing to 7.5 min.", "r²SCAN+U+rVV10 single point with band energies, 2 runs (58 atoms, 96 k-points, spin-polarised): 59 s (bands at 37 k-points) and 97 s (bands at 90 k-points) on 16 vCPUs (AMD EPYC).", "Together these used 4.6 vCPU-hours."]}}